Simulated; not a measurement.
{"film": "amorphous SrTiO₃", "guest": "Cu", "charge": "+1", "method": "Plane-wave PAW DFT in our DFT code, at Γ, in fixed periodic cells with one added atom of the guest. Many starts were proposed by a learned potential, and r²SCAN found every structure here, with a cutoff of 330 eV, coarse grids and a held total spin. Energies are single points at those structures, with a free spin and the program's search for lower electronic states, in r²SCAN, r²SCAN+rVV10 and PBEsol at 570 eV, and in HSE06 and DD-PBE0 at 510 eV. (The cutoffs are smooth, and the program's warnings quote their upper ends, 10% higher.) Another method may prefer another site, spin or path than r²SCAN's. DD-PBE0 is PBE0 with 1/ε∞ of exact exchange, here 0.26. A full shell with a wide gap was tested for a magnetic state only in r²SCAN. There is no spin–orbit coupling, and no thermal or zero-point term. A cell's highest filled and lowest empty Kohn–Sham levels are given where they lie at the guest, shifted for its images, which can put them outside the gap.", "cells": "The film is modelled by 6 periodic cells, with no surface, which were chosen from 8 for a low energy and a wide gap. First the learned potential PET-MAD-S 1.6 quenched them from the melt at a median rate of about 60 K/ps, with springs to keep hot anions from pairing. r²SCAN, in an earlier build of our DFT code, then aged each by keeping whichever of over 100 local disturbances lowered it, and r²SCAN+rVV10 relaxed it to zero stress. This record uses 2 of them.", "check_against_measurements": "This film and charge haven't been checked. In the method's main check, which it missed, singly charged ions' barriers in SiO₂ and As₂Se₃ were about a quarter too low. Six looser comparisons were from 56% too low to 31% too high, and four disputed or doubtful measurements were missed by factors of 2 to 9.", "known_errors": "Cells' barriers scatter by a median 21% of their mean. A missed chain leaves a barrier too high, and a missed site too low. Searched twice as hard from another seed, 11 barriers under 2.8 eV moved by a mean of 7% (37% at worst). Higher ones are usually too high: 11 moved by a mean of 12% (39% at worst), mostly downwards. The RPA, at r²SCAN's structures, differed from 113 full shells' barriers by a mean of 4%, and VASP's r²SCAN from 14 barriers by 1%. In cells four times as large, 9 barriers at charge +1 moved by a mean of 1.4%, and 3 other saddles weren't found again. Real films have rarer and deeper traps, and other defects, than a few small cells do.", "film_alone": {"atoms_in_a_cell": {"O": 63, "Sr": 21, "Ti": 21}, "density_g_per_cm3": 4.22, "r²SCAN_permittivity_at_Γ_as_a_median_of_three_cells": {"static": 15.32, "optical": 3.8}, "gap_at_Γ_eV": {"r²SCAN": 3.57, "r²SCAN+rVV10": 3.56, "PBEsol": 3.17, "HSE06": 4.8, "DD-PBE0": 5.67}}, "definitions": "A cell's barrier is the highest top on the lowest chain of hops found that takes the guest from its lowest site to a site at least 10 Å away, and counts from the lowest site. The search, in r²SCAN, pulled the guest from the low sites in many directions, ran elastic bands between some of them, converged the saddles that mattered, and relaxed to both sides of each. The other methods were run only at the first site and r²SCAN's one or two highest tops, so they can miss their own highest. It's that atom's own barrier, with no field and no other defect. The charge is the whole cell's, and the barrier has no correction for its images. The film's strain energy is that of its atoms as they stand, with the guest taken away, over the untouched film. Its lasting change compares the last site with the first, each emptied and relaxed. Two of the film's atoms count as bonded up to 0.33 Å over their covalent radii's sum, unless both are Si, Ge, B or P and they share two or more N, O or C neighbours. A bond is listed as broken or made only if their distance also changes by over 0.5 Å, and a metal's contacts with metals, Si or Ge aren't listed.", "this_charge's_mean_energy_over_the_stablest_at_mid-gap_eV": {"r²SCAN": 0.0, "HSE06": 0.0}, "mean_barrier_eV": {"r²SCAN": 1.44, "r²SCAN+rVV10": 1.45, "PBEsol": 1.38, "HSE06": 1.41, "DD-PBE0": 1.43}, "methods_spread_percent_of_r²SCAN's": 5, "methods_agree_on_the_cells'_order": true, "rates": {"about": "log₁₀ of the rate a second of such a move, from each method's mean barrier, with an assumed prefactor of 10¹³ a second, no field, and the film and the charge unchanged. An error of 0.2 eV is 1.5 powers of ten at 400 °C.", "100 °C": {"r²SCAN": -6.4, "r²SCAN+rVV10": -6.6, "PBEsol": -5.6, "HSE06": -6.0, "DD-PBE0": -6.3, "r²SCAN's_slowest_and_fastest_cells": [-8.8, -4.1]}, "400 °C": {"r²SCAN": 2.2, "r²SCAN+rVV10": 2.1, "PBEsol": 2.7, "HSE06": 2.4, "DD-PBE0": 2.3, "r²SCAN's_slowest_and_fastest_cells": [0.9, 3.5]}}, "by_cell": {"cell 1": {"search": "201 pulls and 10 bands met 92 sites and 20 converged saddles, in 7,132 force calls, of which the last 4,085 gained little or nothing.", "barrier_eV": {"r²SCAN": 1.62, "r²SCAN+rVV10": 1.63, "PBEsol": 1.65, "HSE06": 1.53, "DD-PBE0": 1.55, "RPA on r²SCAN's orbitals, at Γ only, with a screening cutoff of 400 eV": 1.51}, "r²SCAN": {"lowest_site": {"film's_bonds_changed": {"made": {"Sr–O": 1}}, "neighbours_Å": "O 1.79, O 1.81", "guest's_Bader_charge_e": 0.57, "cell's_moment_μB": 0, "highest_filled_level": {"over_the_film's_valence_edge_eV": 0.68, "share_on_the_guest": 0.64}, "film's_strain_energy_eV": 0.93, "atoms_within_3.6_Å_of_the_guest_xyz": "O 0.30 -1.24 1.26; O -0.15 1.30 -1.25; O -1.28 -1.90 -1.51; Ti 1.49 2.27 -0.70; Ti -0.51 -0.66 2.80; O -1.71 0.74 2.28; O 1.01 2.62 0.95; Sr -2.35 1.85 0.27; O 2.80 0.91 -0.70; Sr 0.37 -0.74 -2.95; Sr 0.73 -3.15 -0.24; Sr 2.75 0.04 1.75; O 0.74 0.46 3.39; Ti -2.70 -0.93 -2.06"}, "highest_top": {"distance_from_the_lowest_site_Å": 7.4, "film's_bonds_changed_since_then": {"broken": {"Sr–O": 1}, "made": {"Sr–O": 2}}, "neighbours_Å": "O 1.90, O 1.98, O 2.56, Sr 2.90, Sr 2.98", "guest's_Bader_charge_e": 0.65, "cell's_moment_μB": 0, "highest_filled_level": {"over_the_film's_valence_edge_eV": 0.99, "share_on_the_guest": 0.76}, "film's_strain_energy_eV": 1.46, "atoms_within_3.6_Å_of_the_guest_xyz": "O 0.17 1.89 -0.14; O -1.70 -0.81 -0.58; O 1.94 -1.29 1.05; Sr -2.37 0.12 1.66; Sr -0.26 -0.42 -2.94; O -0.14 -2.70 -1.46; O -0.67 1.31 2.77; O 1.95 0.77 -2.47; Sr 0.28 -3.03 1.41; Ti -1.03 3.23 -0.19; O -1.06 -1.57 2.84; Ti -1.86 -2.66 -1.10; Sr 1.28 2.49 2.11"}, "hops": [{"top_eV": 1.16, "neighbours_at_the_top_Å": "O 1.85, O 1.92, O 2.34, Sr 2.85", "next_site_eV": 0.68, "neighbours_there_Å": "O 1.85, O 1.89, O 2.29", "guest_moves_Å": 4.0, "film's_largest_move_Å": 0.5, "lesser_sites_passed": 1}, {"top_eV": 1.4, "neighbours_at_the_top_Å": "O 1.88, O 2.05, O 2.18, Sr 2.75", "next_site_eV": 1.01, "neighbours_there_Å": "O 1.81, O 1.86, O 2.45, Sr 2.81", "guest_moves_Å": 1.8, "film's_largest_move_Å": 0.4}, {"top_eV": 1.38, "neighbours_at_the_top_Å": "O 1.92, O 1.99, O 2.17, O 2.18, Ti 2.47, Sr 2.73, Sr 2.85", "next_site_eV": 0.77, "neighbours_there_Å": "O 1.83, O 1.85, Sr 3.06, Sr 3.24, Sr 3.31", "guest_moves_Å": 3.6, "film's_largest_move_Å": 0.6, "lesser_sites_passed": 1}, {"top_eV": 1.62, "neighbours_at_the_top_Å": "O 1.90, O 1.98, O 2.56, Sr 2.90, Sr 2.98", "next_site_eV": 0.78, "neighbours_there_Å": "O 1.78, O 1.81, Sr 2.91, Sr 3.11", "guest_moves_Å": 1.9, "film's_largest_move_Å": 1.3, "lesser_sites_passed": 1}, {"top_eV": 1.52, "neighbours_at_the_top_Å": "O 1.82, O 2.02, O 2.41, Sr 2.77", "next_site_eV": 0.66, "neighbours_there_Å": "O 1.82, O 1.84, Sr 2.84, Sr 3.50", "guest_moves_Å": 3.8, "film's_largest_move_Å": 1.3, "lesser_sites_passed": 2}, {"top_eV": 1.0, "neighbours_at_the_top_Å": "O 1.84, O 1.91, O 2.25, Sr 2.98", "next_site_eV": 0.86, "neighbours_there_Å": "O 1.78, O 1.83, O 2.56, Sr 3.02", "guest_moves_Å": 1.7, "film's_largest_move_Å": 0.6}], "film's_bonds_changed_at_the_end": {"broken": {"Sr–O": 1}, "made": {"Sr–O": 1}}, "lasting_change_in_the_film_eV": 0.0}}, "cell 2": {"search": "195 pulls and 9 bands met 67 sites and 18 converged saddles, in 6,348 force calls, of which the last 3,771 gained little or nothing.", "barrier_eV": {"r²SCAN": 1.26, "r²SCAN+rVV10": 1.28, "PBEsol": 1.12, "HSE06": 1.29, "DD-PBE0": 1.31}, "r²SCAN": {"lowest_site": {"film's_bonds_changed": "none", "neighbours_Å": "O 1.80, O 1.82", "guest's_Bader_charge_e": 0.6, "cell's_moment_μB": 0, "highest_filled_level": {"over_the_film's_valence_edge_eV": 0.33, "share_on_the_guest": 0.65}, "film's_strain_energy_eV": 0.73, "atoms_within_3.6_Å_of_the_guest_xyz": "O -0.84 0.29 -1.56; O 1.08 -0.73 1.27; O -1.40 0.69 2.15; Ti -0.93 -1.08 2.58; Sr 2.94 0.11 -0.34; Sr -1.04 -2.37 -1.52; O -0.91 -2.51 1.43; O -0.32 2.95 0.63; Ti 1.22 -2.65 1.04; O -2.71 1.64 -0.13; Ti -1.82 2.36 1.33; Ti -2.91 0.17 -1.58; Sr -0.38 2.81 -1.78; O 2.43 2.40 0.23; O -3.37 -1.07 -0.37"}, "highest_top": {"distance_from_the_lowest_site_Å": 7.6, "film's_bonds_changed_since_then": {"broken": {"Ti–O": 1}}, "neighbours_Å": "O 1.90, O 2.03, O 2.04, O 2.05, Ti 2.46, Ti 2.47, Sr 2.74", "guest's_Bader_charge_e": 0.66, "cell's_moment_μB": 0, "highest_filled_level": {"over_the_film's_valence_edge_eV": 0.95, "share_on_the_guest": 0.64}, "film's_strain_energy_eV": 1.55, "atoms_within_3.6_Å_of_the_guest_xyz": "O -0.35 1.85 -0.23; O -0.90 -0.78 -1.64; O 1.75 -1.03 -0.13; O -0.36 -1.20 1.63; Ti 0.59 -2.37 0.29; Ti -1.00 1.12 -1.96; Sr 0.72 1.65 2.06; Sr -2.88 -1.22 -0.15; O 0.57 1.36 -2.77; Sr 1.45 -1.18 -2.64; O -2.95 1.17 -0.65"}, "hops": [{"top_eV": 0.61, "neighbours_at_the_top_Å": "O 1.92, O 2.07, O 2.08, O 2.10, Ti 2.55", "next_site_eV": 0.46, "neighbours_there_Å": "O 1.84, O 1.85, O 2.03", "guest_moves_Å": 2.3, "film's_largest_move_Å": 0.3}, {"top_eV": 1.16, "neighbours_at_the_top_Å": "O 1.81, O 1.88, Sr 2.76", "next_site_eV": 0.1, "neighbours_there_Å": "O 1.82, O 1.86, O 2.23, Sr 2.97", "guest_moves_Å": 3.6, "film's_largest_move_Å": 1.0, "lesser_sites_passed": 1}, {"top_eV": 1.26, "neighbours_at_the_top_Å": "O 1.90, O 2.03, O 2.04, O 2.05, Ti 2.46, Ti 2.47, Sr 2.74", "next_site_eV": 0.8, "neighbours_there_Å": "O 1.88, O 1.95, O 2.45, O 2.50, Sr 2.86, Sr 2.97", "guest_moves_Å": 4.9, "film's_largest_move_Å": 1.1, "lesser_sites_passed": 3}], "film's_bonds_changed_at_the_end": "none", "lasting_change_in_the_film_eV": 0.0}}}, "run_times": ["further relaxations at one charge, in r²SCAN at the searches' cutoff, in our DFT code, 2 runs (106 atoms): 630 to 1,714 s each on 16 vCPUs (Intel Xeon, Intel Xeon 6975P-C).", "a stretch of the search for hops, in r²SCAN at the searches' cutoff, in our DFT code, 4 runs (106 atoms): 4,548 to 7,852 s each on 16 vCPUs (AMD EPYC, Intel Xeon).", "bands that could complete a lower chain, in r²SCAN at the searches' cutoff, in our DFT code, 2 runs (106 atoms): 47 to 55 s each on one H100.", "single points in r²SCAN, with the search for lower states, in our DFT code, 5 runs (105 to 106 atoms): 205 to 872 s each on 8 vCPUs (AMD EPYC, Intel Xeon).", "single points in r²SCAN, then r²SCAN+rVV10, then PBEsol, with the search for lower states, in our DFT code, 6 runs (106 atoms): 115 to 288 s each on 8 vCPUs (AMD EPYC, Intel Xeon).", "single points in HSE06, then DD-PBE0, with the search for lower states, in our DFT code, 6 runs (106 atoms): 197 to 418 s each on 16 vCPUs (AMD EPYC, Intel Xeon).", "relaxations of the film with the guest taken out, in r²SCAN at the searches' cutoff, in our DFT code, 2 runs (105 atoms): 137 to 341 s each on 4 vCPUs (AMD EPYC, Intel Xeon).", "single point with r²SCAN, then the RPA, in our DFT code, 3 runs (106 atoms): 51 to 56 s each on one H100."]}